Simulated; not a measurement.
{"formula": "La2Rh4Ge3Bi", "space_group": "P-4m2", "property": "orbital make-up of the electronic states", "method": {"name": "r²SCAN, with Löwdin's projections of the states", "program": "our DFT code", "known_error": "In our tests on 61 crystals, our DFT code and VASP agreed within 0.05 eV on a centre and 1 point on a share nine times in ten, but another choice of orbitals often changes a share by 10 to 60% of itself, and typically moves a centre by 0.1 eV, or by 0.3 for an early metal's d and 0.7 for a metal's p."}, "notes": ["Our DFT code projects the states on free atoms' orbitals, made orthogonal by Löwdin's method, and our own script averages over energy, so counts and shares are approximate.", "A shell's centre is the mean energy of the middle 80% of its filled states, over all its element's atoms, and its marks are the means around their 10% and 90% points. Its count includes its share of the bonds, so a formally empty shell has one too.", "Energies are from the Fermi level, and states are counted down to −12 eV, or −17 for La 5d, Ge 4s, Ge 4p, Bi 6s and Bi 6p. A shell may have gaps between its marks, so its centre is a mean and needn't be a level. Weight in a distant band can pull a mark far out, and the centre too.", "Densities of states are of both spins, and are converged to about 5%, except beside narrow peaks and in dips. Those at the Fermi level are averaged over about 0.1 eV, so beside a steep edge they take in its tail.", "The rest of the states lies in shells that aren't named, such as most elements' outer s, or in no orbital, as between the atoms. Most metals' empty p shells aren't projected on, so their neighbours' counts and shares take in part of that weight.", "The d shell of La is wide enough to take in part of the neighbours' states, so its weight in the filled states and at the Fermi level can be too high.", "The f shell of La is empty in the free atom, so its count is mixed in from other states, and its weight in the filled states and at the Fermi level depends much on the projection.", "These states are calculated without spin–orbit coupling, which would split Bi 6p."], "values": {"filled_shells": {"La 5d": {"electrons_per_atom": 2.0, "centre_eV": -2.62, "lower_mark_eV": -7.5, "upper_mark_eV": -0.4}, "La 4f": {"electrons_per_atom": 0.2, "centre_eV": -1.86, "lower_mark_eV": -4.6, "upper_mark_eV": -0.3}, "Rh 4d": {"electrons_per_atom": 8.4, "centre_eV": -2.67, "lower_mark_eV": -4.5, "upper_mark_eV": -1.2}, "Ge 4s": {"electrons_per_atom": 1.4, "centre_eV": -9.06, "lower_mark_eV": -9.9, "upper_mark_eV": -4.2}, "Ge 4p": {"electrons_per_atom": 2.7, "centre_eV": -3.43, "lower_mark_eV": -5.2, "upper_mark_eV": -0.8}, "Bi 6s": {"electrons_per_atom": 1.6, "centre_eV": -11.67, "lower_mark_eV": -12.8, "upper_mark_eV": -5.0}, "Bi 6p": {"electrons_per_atom": 3.0, "centre_eV": -3.86, "lower_mark_eV": -7.2, "upper_mark_eV": -0.7}}, "states_at_the_fermi_level_per_eV_per_atom": 0.46, "mean_states_per_eV_per_atom_in_ranges_from_the_fermi_level": {"−1.5 to 0 eV": 0.59, "−0.3 to 0 eV": 0.48, "0 to 0.3 eV": 0.51, "0 to 1.5 eV": 0.55}, "shares_at_the_fermi_level_percent": {"Rh 4d": 36, "La 5d": 24, "Ge 4p": 22, "Bi 6p": 6, "Ge 4s": 3, "La 4f": 3, "Bi 6s": 1, "the rest": 6}, "states_at_the_fermi_level_per_eV_per_atom_of_its_element": {"La 5d": 0.56, "La 4f": 0.061, "Rh 4d": 0.42, "Ge 4s": 0.044, "Ge 4p": 0.34, "Bi 6s": 0.034, "Bi 6p": 0.28}}, "structure": {"cell": {"a": 4.336, "c": 10.515}, "sites": [["La", "2g", 0, 0.5, 0.2434], ["Rh", "1a", 0, 0, 0], ["Rh", "1b", 0.5, 0.5, 0], ["Rh", "2g", 0, 0.5, 0.6487], ["Ge", "1c", 0.5, 0.5, 0.5], ["Ge", "2g", 0, 0.5, 0.8802], ["Bi", "1d", 0, 0, 0.5]], "relaxed_in": "r²SCAN", "starting_structure": "a calculated one from the Alexandria database"}, "ground_state": {"method": "r²SCAN", "program": "our DFT code", "energy_above_hull_meV_per_atom": 113, "magnetic_order": "none"}, "notes_on_the_results": {"notes": ["Within 1.5 eV of the Fermi level the density of states, per eV and atom and averaged over about 0.1 eV, is highest (0.73) at +0.45 eV. Within 1.5 eV of the Fermi level it is lowest (0.40) at the upper end of that range."]}, "run_times": {"this_property": ["Our DFT code, r²SCAN single point with density of states (10 atoms, 256 k-points, 1,575-point k-mesh for the density of states): 47 s on 16 vCPUs (Intel Xeon)."]}}